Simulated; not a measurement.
{"formula": "Rh3Ir2Zn", "space_group": "P4/mmm", "property": "plasma frequency and Fermi velocity", "method": {"name": "r²SCAN", "program": "The DFT code and BoltzTraP2 26.3.1", "known_error": "In our tests on 28 metals, its plasma frequencies missed the measured ones by 13% in the median and were mostly too high, most of all in the magnets Fe and FeSn, at 1.7 and 2.6 times the measured."}, "notes": ["BoltzTraP2 interpolated the bands from 1467 irreducible k-points. The sums over the Fermi surface are at 300 K, without spin–orbit coupling. The plasma frequency is Drude's, unscreened. All electrons are taken to have one mean free path λ, which isn't calculated. Correlations that make electrons heavier are left out."], "structure": {"cell": {"a": 2.713, "c": 11.248}, "sites": [["Rh", "1a", 0, 0, 0], ["Rh", "2g", 0, 0, 0.3353], ["Ir", "2h", 0.5, 0.5, 0.1706], ["Zn", "1d", 0.5, 0.5, 0.5]], "relaxed_in": "r²SCAN", "starting_structure": "a calculated one from the Alexandria database"}, "values": {"plasma_frequency_eV": 6.59, "rms_fermi_velocity_1e5_m_per_s": 4.62, "resistivity_times_mean_free_path_1e-16_ohm_m2": 5.74, "lowest_plasma_frequency_eV": 5.23, "highest_plasma_frequency_eV": 7.17, "resistivity_times_mean_free_path_along_best_axis_1e-16_ohm_m2": 4.89, "resistivity_times_mean_free_path_along_worst_axis_1e-16_ohm_m2": 8.83}, "ground_state": {"method": "r²SCAN", "program": "dft", "energy_above_hull_meV_per_atom": 42, "magnetic_order": "none"}, "notes_on_the_results": {"notes": ["The plasma frequency is 7.17 eV in the ab plane and 5.23 along c, with a root mean square of 6.59. On their own k-mesh, these sums have 1.07 states per eV and atom at the Fermi level.", "The resistivity times λ is 4.89 × 10⁻¹⁶ Ω m² in the ab plane and 8.83 along c, with a harmonic mean of 5.74."]}, "run_times": {"this_property": ["r²SCAN single point with band energies, 5 runs (6 atoms, 512 k-points): from 11 s (bands at 98 k-points) to 28 s (bands at 320 k-points) on 4 vCPUs (AMD EPYC), summing to 1.8 min.", "r²SCAN single point with band energies, 3 runs (6 atoms, 512 k-points): from 6 s (bands at 734 k-points) to 9 s (bands at 588 k-points) on 16 vCPUs (AMD EPYC), summing to 23 s.", "BoltzTraP2, band interpolation and Boltzmann transport, 4 runs (6 atoms, 13 bands): from 11 s (98 irreducible k-points) to 36 s (1,467 irreducible k-points) on 4 vCPUs (AMD EPYC), summing to 74 s.", "Together these used 18 vCPU-minutes."]}}